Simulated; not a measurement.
{"formula": "Ba3PtSe2", "space_group": "Immm", "property": "band gap under pressure", "method": {"name": "r²SCAN+rVV10, from cells of slightly less and more volume with the shape and atoms relaxed, at 0 K", "program": "dft", "known_error": "In our tests of r²SCAN on nine mostly stiff crystals without moments, the gap's dE/d ln V was on average 1.0 eV from the measured one and its dE/dP 7 meV per GPa, though a soft crystal's error per GPa can be many times that."}, "notes": ["The slopes leave out spin–orbit coupling, which can change them.", "The remaining notes are on the crystal's structure and ground state.", "The gap in r²SCAN+rVV10 is typically 20 to 30% too narrow, by our tests.", "With spin–orbit coupling a gap in r²SCAN+rVV10 is usually too narrow, so it needn't be nearer the real one than the gap without."], "caution": "Some of these results are doubtful; see the notes after them.", "values": {"gap_slope_with_pressure_meV_per_GPa": null, "gap_slope_with_log_volume_eV": null, "least_direct_gap_slope_with_log_volume_eV": 0.67, "hydrostatic_bulk_modulus_GPa": 40.9}, "structure": {"cell": {"a": 4.607, "b": 6.529, "c": 13.842}, "sites": [["Ba", "2a", 0, 0, 0], ["Ba", "4i", 0, 0, 0.3384], ["Pt", "2d", 0.5, 0, 0.5], ["Se", "4j", 0.5, 0, 0.1685]], "relaxed_in": "r²SCAN+rVV10", "starting_structure": "a calculated one from the Alexandria database"}, "ground_state": {"method": "r²SCAN+rVV10", "program": "dft", "energy_above_hull_meV_per_atom": 68, "band_gap_eV": 2.33, "band_gap_with_spin_orbit_eV": 2.06, "magnetic_order": "none"}, "notes_on_the_results": {"notes": ["With 2% less and more volume (steps of 0.02 in ln V), and the shape and atoms relaxed, the pressure changes by +0.85 and −0.78 GPa, which is a bulk modulus of 40.9 GPa. Each 1% of volume changes a by 0.33%, b by 0.34% and c by 0.33%.", "The r²SCAN+rVV10 gap changes by −9 meV when squeezed and by −9 meV when stretched. Those make no single slope, as the top of the valence bands moves to another k-point when stretched. The squeezed side alone gives a dE/d ln V of 0.47 eV and the stretched side −0.44, and neither counts as a result.", "The least direct gap changes by −16 meV when squeezed and by +11 meV when stretched, so its dE/d ln V is 0.67 eV and its dE/dP is −16.5 meV per GPa.", "A slope of under 1 eV in the volume is within the method's error, so even its sign is unsure."]}, "run_times": {"this_property": ["r²SCAN+rVV10 relaxation in a fixed cell, 6 runs (6 atoms, 200 k-points): from 7 s (1 step) to 11 s (3 steps) on 16 vCPUs (AMD EPYC), summing to 50 s.", "r²SCAN+rVV10 single point with band energies, 3 runs (6 atoms, 48 k-points, bands at 46 k-points): 9 to 12 s each on 4 vCPUs (AMD EPYC), summing to 33 s.", "Together these used 16 vCPU-minutes."]}}